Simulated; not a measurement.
{"formula": "Tl2Hg3Se4", "space_group": "C2/c", "property": "an insulator's quasiparticle gap, as photoemission measures it", "method": {"name": "G₀W₀, starting from the crystal as relaxed in r²SCAN+rVV10", "program": "dft", "settings": {"start": "PBE"}, "as_run": ["G₀W₀ from PBE, by the DFT code, on the structure that r²SCAN+rVV10 relaxed in the DFT code, with the screening's full dependence on frequency and without spin–orbit coupling or phonons."], "by_quantity": ["band gap, least direct gap: G₀W₀ from PBE"], "in_general": "One step of many-body perturbation theory corrects a starting functional's band edges for screened exchange and correlation. Excitons, phonons and spin–orbit coupling, which usually lower absorption edges, are left out. Started from r²SCAN it averaged 0.1 eV above 24 simple solids' measured gaps, and started from HSE06 0.3, scattering by 0.2. From r²SCAN, shallow filled d levels left gaps too narrow, by 1.4 eV in CuCl and 0.5 in ZnO, probably partly because our basis is incomplete. The DFT code calculates the quasiparticle levels. Our own scripts extrapolate them in plane waves and k-points, interpolate the corrections onto the crystal's denser bands, and for heavy atoms may estimate spin–orbit coupling from its effect in r²SCAN.", "caveats": ["One step of GW depends on its start. From PBE it usually leaves gaps too narrow, most with shallow filled d levels, or where it more than doubles PBE's gap."]}, "notes": ["G₀W₀ from PBE, by the DFT code, on the structure that r²SCAN+rVV10 relaxed in the DFT code, with the screening's full dependence on frequency and without spin–orbit coupling or phonons."], "values": {"band_gap_by_G₀W₀_from_PBE_in_eV": 1.71, "least_direct_gap_by_G₀W₀_from_PBE_in_eV": 1.8, "excess_of_the_least_direct_gap_over_the_band_gap_by_G₀W₀_from_PBE_in_eV": 0.09}, "structure": {"cell": {"a": 12.01, "b": 6.972, "c": 13.282, "beta": 116.2}, "sites": [["Tl", "8f", 0.1661, 0.0861, 0.0472], ["Hg", "4e", 0, 0.1349, 0.25], ["Hg", "8f", 0.0572, 0.3802, 0.6528], ["Se", "8f", 0.0987, 0.3597, 0.4325], ["Se", "8f", 0.1839, 0.1026, 0.7624]], "relaxed_in": "r²SCAN+rVV10", "starting_structure": "a measured one from the Crystallography Open Database"}, "notes_on_the_results": {"notes": ["Band gap by G₀W₀: 1.71 eV, indirect, from a point near k = (0.81, 0.38, −0.26) to Γ. The least direct gap is 1.80 eV, at Γ. Here k is in the reciprocal axes of the conventional cell.", "In PBE, G₀W₀'s two edge states lie 1.07 eV apart. With bare exact exchange in place of PBE's exchange and correlation they would lie 6.3 eV apart, so screening takes back 4.6 eV. The quasiparticles' weights Z are 0.75 at the top and 0.77 at the bottom.", "Convergence: 15 k-points, with the screening and the empty bands cut off at 100 eV, give an unconverged 1.70 eV. Extrapolating the mesh, from 8 and 15 points, changes that by +0.02 eV. Extrapolating the basis, by runs with harder PAW files and cutoffs of up to 260 eV on a coarser mesh, and by a remainder that is fitted to higher cutoffs in small cells, changes it by 0.00 eV. The numerical error is about ±0.06 eV, mostly from the basis.", "Spin–orbit coupling narrows r²SCAN's gap by 0.02 eV."], "on_the_method": {"caveats": ["The numerical error is about ±0.06 eV, mostly from the basis."], "uncertainty_of_the_calculation": {"band gap": "0.06 eV"}}}, "run_times": {"this_calculation": ["G₀W₀@PBE quasiparticle energies with their ground state, 3 runs (18 atoms): from 2.5 min (3 k-points, 1,385 bands, 105 eV screening cutoff) to 17 min (3 k-points, 2,567 bands, 165 eV screening cutoff) on 16 vCPUs, summing to 26 min.", "G₀W₀@PBE quasiparticle energies with their ground state, 2 runs (18 atoms): 9.3 min (15 k-points, 1,283 bands, 100 eV screening cutoff) and 46 min (3 k-points, 4,916 bands, 260 eV screening cutoff) on 60 vCPUs.", "G₀W₀@PBE quasiparticle energies with their ground state (18 atoms, 3 k-points, 1,283 bands, 100 eV screening cutoff): 4.1 min on 4 vCPUs (AMD EPYC).", "r²SCAN+rVV10 single point with band energies (18 atoms, 24 k-points, bands at 6 k-points): 14 s on 4 vCPUs (AMD EPYC).", "r²SCAN single point (18 atoms, 24 k-points): 13 s on 4 vCPUs (AMD EPYC).", "r²SCAN single point (18 atoms, 81 k-points): 30 s on 16 vCPUs (Intel Xeon).", "r²SCAN single point with band energies, 2 runs (18 atoms, 24 k-points): 36 s (bands at 34 k-points) and 71 s (bands at 55 k-points) on 16 vCPUs (Intel Xeon).", "r²SCAN single point with band energies, 2 runs (18 atoms, 24 k-points): 11 s (bands at 2 k-points) and 28 s (bands at 15 k-points) on 4 vCPUs (AMD EPYC).", "r²SCAN+SOC single point with band energies (18 atoms, 24 k-points, with a search for the band edges over many further k-points): 63 s on 16 vCPUs (Intel Xeon).", "Together these used 63 vCPU-hours."]}}